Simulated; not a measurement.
{"formula": "CdSiP2", "space_group": "I-42d", "property": "point defect", "of": {"defect": "Cd on P's site"}, "method": {"name": "DD-RSH-CAM supercell at one k-point, with the atoms relaxed from where r²SCAN left them after a search in PBEsol, and corrected for its size, with r²SCAN's changes of energy in a larger supercell of 96 atoms", "program": "VASP 6.6.1, with our DFT code for the band gap and the permittivities, and pydefect 0.10.1 for the correction", "known_error": "This sort of defect wasn't checked systematically, but donors' levels deeper than 0.1 eV were 0.4 eV from measured ones on average, and anion vacancies' 0.2 eV; those tests had no larger supercell and no relaxation in the hybrid."}, "notes": ["Charges from +3 to −3 were calculated, in a supercell of 48 atoms whose images lie 10.4 Å apart. There, at one mean-value k-point, away from Γ, VASP relaxed 38 defect structures with PBEsol, and then, with r²SCAN, the best at each charge that the defect held. A relaxation stops, often at its first step in the second functional, once it is predicted to gain under 4 meV more in the first or 8 meV in the second, and that gain is counted. One that runs out of steps may have up to 50 meV left. The size correction (after Kumagai and Oba) uses a static permittivity of 11.8 to 12.3 by axis.", "The remaining notes are on the crystal's structure and ground state.", "The gap in r²SCAN is typically 20 to 30% too narrow, by our tests."], "caution": "Some of these results are doubtful; see the notes after them.", "structure": {"cell": {"a": 5.694, "c": 10.482}, "sites": [["Cd", "4a", 0, 0, 0], ["Si", "4b", 0, 0, 0.5], ["P", "8d", 0.2962, 0.25, 0.125]], "relaxed_in": "r²SCAN", "starting_structure": "a calculated one from the Open Quantum Materials Database"}, "values": {"host_band_gap_eV": 2.04, "stable_charges": [3, 2, 1, 0, -1], "further_charges_may_be_stable": true, "transition_levels": [{"charges": "+3/+2", "above_valence_band_eV": 0.08, "below_conduction_band_eV": 1.96}, {"charges": "+2/+1", "above_valence_band_eV": 0.34, "below_conduction_band_eV": 1.7}, {"charges": "+1/0", "above_valence_band_eV": 1.36, "below_conduction_band_eV": 0.68}, {"charges": "0/-1", "above_valence_band_eV": 1.55, "below_conduction_band_eV": 0.49}], "capture_of_a_carrier": {"charge_before": 0, "captures": "hole", "zero_phonon_line_eV": 1.36, "relaxation_energy_eV": 0.23, "mean_phonon_energy_meV": 28, "huang_rhys_factor": 8.2, "classical_barrier_to_nonradiative_capture_eV": 1.41, "emission_peak_if_radiative_eV": 1.14, "emission_width_at_300_K_eV": 0.27}}, "ground_state": {"method": "r²SCAN", "program": "our DFT code", "energy_above_hull_meV_per_atom": 0, "magnetic_order": "none"}, "notes_on_the_results": {"notes": ["VASP then relaxed the perfect cell and eight of the defect's structures in DD-RSH-CAM, on the same lattice. The perfect cell's atoms moved by up to 0.02 Å, which gained 0.02 eV, and the defect's structures were given the same moves beforehand. The valence-band top is the perfect cell's highest level, moved by r²SCAN's step from its k-point to the true top. The gap of 2.04 eV is DD-RSH-CAM's by our DFT code on r²SCAN's structure, less the 0.01 eV by which relaxing narrowed it at the cell's k-point. DD-RSH-CAM's share of exact exchange falls from 100% at short range to 10% at long range, which is the inverse of the crystal's electronic permittivity, and is half way between at 0.4 Å.", "With r²SCAN, VASP also relaxed the states that are stable or nearly so in a larger supercell, of 96 atoms whose images lie 13.2 Å apart, and corrected them likewise. That changed their energies by +0.07 eV at +3, +0.12 eV at +2, +0.14 eV at +1, +0.09 eV at 0 and −0.05 eV at −1. DD-RSH-CAM wasn't run in that cell, and its energies at those charges are given the same changes.", "As the Fermi level rises through the gap, the defect's charge goes from +3 to +2, then +1, then 0, then −1. (+3/+2) lies 0.08 eV above the valence-band top and 1.96 eV below the conduction-band bottom. (+2/+1) lies 0.34 eV above the valence-band top and 1.70 eV below the conduction-band bottom. (+1/0) lies 1.36 eV above the valence-band top and 0.68 eV below the conduction-band bottom. (0/−1) lies 1.55 eV above the valence-band top and 0.49 eV below the conduction-band bottom.", "Counting from the valence-band top, the study from r²SCAN's energies, in HSE06's gap of 2.0 eV, has (+3/+2) at 0.07 eV; (+2/+1) at 0.34 eV; (+1/0) at 1.23 eV; (0/−1) unsettled at 1.59 eV. That puts (+3/+2) 1.95 eV, (+2/+1) 1.67 eV and (+1/0) 0.78 eV below HSE06's conduction-band bottom. That study's energy at a charge of 0 isn't plain r²SCAN's, whose self-interaction tends to spread a carrier. The trapped electron's energy is taken from its orbital, as calculated in the same structure without that carrier. Not all of that study's levels are settled.", "At a charge of −1, it has 2 Si at 2.43 Å and 2 Cd at 2.71 to 2.76 Å, where P had 2 Si at 2.25 Å and 2 Cd at 2.57 Å. At a charge of 0, with one unpaired electron and 48% of the atoms' spin on two Cd and one P, it has 2 Si at 2.47 Å and 2 Cd at 2.79 to 3.00 Å, where P had 2 Si at 2.25 Å and 2 Cd at 2.57 Å. At a charge of +1, it has 2 Si at 2.47 Å and 2 Cd at 3.04 to 3.11 Å, where P had 2 Si at 2.25 Å and 2 Cd at 2.57 Å. At a charge of +2, with one unpaired electron and 68% of the atoms' spin on two Si, one Cd and three P, it has 2 Si at 2.57 Å and 2 Cd at 3.06 to 3.08 Å, where P had 2 Si at 2.25 Å and 2 Cd at 2.57 Å. At a charge of +3, it has 2 Si at 2.69 to 2.73 Å and 2 Cd at 3.03 to 3.08 Å, where P had 2 Si at 2.25 Å and 2 Cd at 2.57 Å.", "The defect's own relaxation in DD-RSH-CAM gained 0.04 eV at +3, 0.03 eV at +2, 0.02 eV at +1, 0.03 eV at 0, 0.02 eV at −1, 0.02 eV at −2 and 0.02 eV at −3. With self-interaction taken out, the study in r²SCAN traps an electron 0.78 eV from the conduction-band bottom, at a charge of 0. Methods can differ by half an eV or more on such a carrier, even on one structure.", "At a charge of 0 the defect can capture a hole from the valence-band top, which frees 1.36 eV. The atoms then move, by 2.9 amu^½ Å in mass-weighted distance, and give 0.23 eV to phonons, so the emission peaks at 1.14 eV. Of that relaxation, 0.05 eV is the correction for the cell's size, mostly for the ions' polarisation beyond it. The motion and its forces are only those within the cell. By the forces that set off that motion, the phonons' mean energy is 28 meV, and so the Huang–Rhys factor is 8.2. That makes the band 0.19 eV wide at half its height in the cold, and 0.27 eV at 300 K. The two states' parabolas cross 1.4 eV up, which is the classical barrier to capture without light. Any error in DD-RSH-CAM's gap passes into these energies. Stiff modes rule the phonons' mean energy, so the Huang–Rhys factor is a lower bound. This hybrid's light wasn't checked against measurement.", "That near the valence-band top, and at so high a charge, (+3/+2) may not lie in the gap at all, given the error of the correction for the cell's size.", "No charge more positive than +3 was calculated, though it may reach one, so a level may be missing. Only the nearest neighbours are listed, so longer bonds may be left out.", "The charge 0 is stable by only 0.09 eV, which is within this method's error, so it may not be stable at all."]}, "run_times": {"this_property": ["Our DFT code, r²SCAN DFPT permittivity and Born charges with their ground state (8 atoms, 5×5×5 k-mesh, further k-points of its own for the field's response): 17 s on 16 vCPUs (AMD EPYC).", "Our DFT code, RPA@r²SCAN dielectric matrix at one q-point with its ground state (8 atoms, 4 k-points, 709 empty bands, 150 eV screening cutoff): 14 s on 16 vCPUs (Intel Xeon).", "Our DFT code, DD-RSH-CAM single point (8 atoms, 75 k-points): 26 s on 16 vCPUs (AMD EPYC).", "Our DFT code, DD-RSH-CAM's screened stand-in single point with band energies (8 atoms, 75 k-points, bands at 3 k-points): 37 s on 16 vCPUs (AMD EPYC).", "Our DFT code, r²SCAN single point (8 atoms, 75 k-points): 7 s on 4 vCPUs (AMD EPYC).", "Our DFT code, HSE06 single point with band energies (8 atoms, 75 k-points, bands at 3 k-points): 36 s on 16 vCPUs (AMD EPYC).", "Our DFT code, r²SCAN single point with band energies (8 atoms, 5×5×5 k-mesh, bands at 4 k-points): 8 s on 4 vCPUs (AMD EPYC).", "Our DFT code, r²SCAN DFPT Γ-point phonons, permittivity and Born charges with their ground state (8 atoms, 5×5×5 k-mesh, further k-points of its own for the field's response): 20 s on 16 vCPUs (AMD EPYC).", "pydefect, finite-size charge corrections, 58 runs: 2 to 3 s each on 4 vCPUs, summing to 2.1 min.", "Its runs, timed or not, include those on the perfect crystal, and the semilocal search for the defect's structures."]}}